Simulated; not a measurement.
{"formula": "ZnAl2Se4", "space_group": "Fd-3m", "property": "Seebeck coefficient against doping and temperature", "of": {"carriers": "holes"}, "method": {"name": "Boltzmann equation at a constant relaxation time, on r²SCAN's bands with spin–orbit coupling", "program": "The DFT code and BoltzTraP2 26.3.1", "known_error": "In our only tests with gaps over 1 eV in r²SCAN, on three oxides and TiCoSb, whose gaps reach 2.2 eV, it fell short of all 14 measured coefficients, typically by a third."}, "notes": ["BoltzTraP2 interpolated the bands from 113 k-points that symmetry leaves distinct, and misses further points near the edges by about 1 meV.", "Each mass is that of one parabolic band with as many holes and the same conductivity or Seebeck coefficient.", "While one sign of carrier conducts, the coefficient depends on how the relaxation time changes with energy, and not on its length. The second set of values has scattering in proportion to the density of states, which in doped crystals missed measurements by more, nearly always falling short, and sometimes had the wrong sign.", "The highest power factor is sought among the dopings of 10¹⁷ to 10²¹ per cm³ that give the coefficient the carriers' own sign, and leave the Fermi level within 0.5 eV of the gap.", "Doping only moves the Fermi level in the static crystal's bands, which is crude at 10²¹ per cm³. Phonon drag and polarons are left out, and whether the crystal can be so doped or so heated isn't calculated.", "The remaining notes are on the crystal's structure and ground state.", "A real form can lie above another if it is made at high pressure or temperature. DFT can also misrank two forms, as r²SCAN puts rutile above anatase, and hcp Co above bcc.", "The gap in r²SCAN is typically 20 to 30% too narrow, by our tests."], "caution": "The crystal's structure or ground state is in some doubt; see the notes after the results.", "structure": {"origin_choice": 2, "cell": {"a": 10.592}, "sites": [["Zn", "8a", 0.125, 0.125, 0.125], ["Al", "16d", 0.5, 0.5, 0.5], ["Se", "32e", 0.259, 0.259, 0.259]], "relaxed_in": "r²SCAN", "starting_structure": "a calculated one from the Materials Project"}, "values": {"net_doping_per_cm3": [1e+18, 1e+19, 1e+20, 1e+21], "seebeck_coefficient_microvolt_per_K": {"300 K": [668, 470, 275, 91], "600 K": [731, 533, 334, 136], "900 K": [764, 565, 367, 169]}, "seebeck_coefficient_with_scattering_by_density_of_states_microvolt_per_K": {"300 K": [610, 414, 230, 76], "600 K": [699, 501, 305, 113], "900 K": [734, 536, 338, 140]}, "conductivity_over_relaxation_time_1e18_per_ohm_m_s": {"300 K": [0.032, 0.32, 3.3, 33], "600 K": [0.031, 0.31, 3.1, 30], "900 K": [0.028, 0.28, 2.8, 26]}, "fermi_level_below_the_valence_band_top_eV": {"300 K": [-0.13, -0.07, -0.01, 0.1], "600 K": [-0.32, -0.2, -0.07, 0.08], "900 K": [-0.52, -0.34, -0.16, 0.04]}, "conductivity_mass_in_electron_masses": {"300 K": [0.88, 0.88, 0.87, 0.85], "600 K": [0.9, 0.9, 0.9, 0.95], "900 K": [1.0, 1.0, 1.0, 1.1]}, "seebeck_mass_in_electron_masses": {"300 K": [3.9, 3.9, 3.9, 3.2], "600 K": [3.2, 3.1, 3.1, 2.7], "900 K": [2.7, 2.7, 2.7, 2.4]}, "highest_power_factor_over_relaxation_time_1e10_W_per_m_K2_s": {"300 K": 35, "600 K": 60, "900 K": 74}, "doping_at_that_power_factor_per_cm3": {"300 K": 4e+20, "600 K": 6e+20, "900 K": 8e+20}, "seebeck_coefficient_at_that_power_factor_microvolt_per_K": {"300 K": 156, "600 K": 179, "900 K": 185}, "gap_of_these_bands_eV": 2.02}, "ground_state": {"method": "r²SCAN", "program": "dft", "energy_above_hull_meV_per_atom": 42, "magnetic_order": "none"}, "notes_on_the_results": {"notes": ["The bands have a gap of 2.02 eV, against a gap of 2.13 eV without spin–orbit coupling.", "Within 0.3 eV of their top, the valence bands have maxima at Γ (one valley, shared by 2 bands) and at L (4 valleys, 0.28 eV lower). Valleys with a barrier of under 15 meV between them count as one.", "The remaining notes are on the crystal's structure and ground state.", "The crystal lies 42 meV per atom above another structure of this formula, a measured one (COD 1537366) in space group I-4."]}, "run_times": {"this_property": ["r²SCAN+SOC single point with band energies, 3 runs (14 atoms, 3×3×3 k-mesh): from 9 s (bands at 10 k-points) to 30 s (bands at 71 k-points) on 16 vCPUs (AMD EPYC), summing to 69 s.", "r²SCAN+SOC single point with band energies (14 atoms, 3×3×3 k-mesh, bands at 2 k-points): 15 s on 4 vCPUs (AMD EPYC).", "BoltzTraP2, band interpolation and Boltzmann transport (14 atoms, 16 bands, 113 irreducible k-points): 7 s on 4 vCPUs (AMD EPYC).", "BoltzTraP2, band interpolation and search for valleys (14 atoms, 16 bands, 113 irreducible k-points): 7 s on 4 vCPUs (AMD EPYC).", "Together these used 20 vCPU-minutes."]}}